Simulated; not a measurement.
{"material": "amorphous SiO₂/largely crystalline HfO₂ with an oxide layer of 75% Tb and 25% Sc", "family": "dipole layers between amorphous silica and largely crystalline hafnia", "design": {"dopant": "Sc", "codopant": "Tb", "share": 75}, "added_cations_1e14_per_cm2": {"Sc": 1.81, "Tb": 5.44}, "method": "Learned potentials made this structure. NEP89 quenched the two films, and PET-MAD relaxed them, and then, with every mass set to 25 u, melted the middle of the stack at 5000 K, held it at 3200 K for 4.5 ps, cooled it to 1400 K in 9 ps and then to 100 K, and relaxed it. r²SCAN in our DFT code at 500 eV (PAW, Γ point, dipole correction) then relaxed it for up to 12 steps, towards 0.12 eV/Å. Atoms tagged 0 stayed where the potentials put them, and those tagged 2 moved as one body. The undoped stacks' and crystalline oxides' values were calculated beforehand in our DFT code, with the same PAW files. A threshold shift is the vacuum step of a blank, which is the same stack with a layer of HfO₂, less this stack's. The learned potential is poor for open 4f shells, so it melted Y in place of Tb, and only the DFT relaxation tells the two apart. There Tb is trivalent, with its 4f electrons held in the core, so their levels are left out of the gap.", "check_against_measurements": "This method missed its check: for six elements, differences between mean shifts were 0.32 V off, where 0.25 was allowed and predicting no change gives 0.44. That supports a large change's direction, and not its size. The other quantities are unchecked. Measured with Sc alone, in other stacks: −0.05 V for a whole film of its oxide, with fixed charge taken out (Adachi et al., ECS Transactions 11(4), 157, 2007). No measured shift was compared for Tb.", "limits": "There is no silicon channel, gate metal or fixed charge, and the layer was put at the interface by hand. The potentials have no explicit long-range electrostatics. PET-MAD's energies favour large dipoles more than r²SCAN's do, so it probably exaggerates differences between layers. The slab's free faces can set its gap. The melt's height is fixed by an assumed volume for each oxide, which the added thickness mostly repeats.", "note": "This is one small glass. Its step scatters from glass to glass by 0.6 to 1.2 V, depending on the layer, so only the mean of many is a prediction. A state's shares are as our DFT code divides it among the atoms, and another division would give other shares.", "caution": "Some of these results are doubtful; see the notes after them.", "zero_of_the_shifts": "The blank only adds HfO₂ to HfO₂, which should shift nothing, yet its vacuum step lies 0.26 ± 0.05 V from that of the stack with no layer, for an unknown cause. So the zero of these shifts is unsure by about that much, and those from the blank were mostly more negative than the measured ones. This layer's mean shift is negative from the blank and positive from the stack with no layer, so the calculation doesn't show which way it moves a threshold.", "threshold_shift_of_all_cells_V": {"mean": -0.254, "standard_error": 0.078, "cells": 127, "mean_from_the_stack_with_no_layer": 0.014}, "r2SCAN": {"vacuum_step_hafnia_less_silica_eV": -1.912, "slab_gap_eV": 4.139, "highest_filled_state_shares": {"Si": 0.03, "O": 0.95, "Hf": 0.0, "Sc": 0.0, "Tb": 0.01}, "lowest_empty_state_shares": {"Si": 0.0, "O": 0.4, "Hf": 0.6, "Sc": 0.0, "Tb": 0.0}, "threshold_shift_V": -0.11, "largest_force_left_eV_per_angstrom": 0.066, "dopants": {"Sc": {"effective_coordination_number": 4.29, "oxygen_bond_angstrom": 2.031, "share_of_its_oxygens_on_Si": 0.43, "share_of_its_oxygens_on_Hf": 0.29}, "Tb": {"effective_coordination_number": 5.17, "oxygen_bond_angstrom": 2.27, "share_of_its_oxygens_on_Si": 0.62, "share_of_its_oxygens_on_Hf": 0.59}}, "Si_O_Si_bridges": 38, "oxygens_on_one_Si": 20, "O_O_bonds": 0}, "structure_from_the_learned_potentials": {"cell_angstrom": [10.5, 10.5, 29.0], "elements": "Si O Si O Si O Si Si O O O Si O Si O O O Si O O O O Si O Si O O O O Si O O O O O O Si Si Si Si Si O O O O O Si O O O O O O O O O Si O O O Si Si O O O Si O Si O O Si Si O O Hf Hf O O Hf O Hf O O O O Hf Hf O Hf O Hf O O Hf O O O O O Hf O Hf O O O O Hf O O O O Hf O O Hf O O Hf Hf O O Hf O Hf Hf O Hf O O O Hf O O O Hf O O O O O O Hf Hf O Sc O Sc Tb O O O O O O Tb O O O Tb Tb Tb Tb O O", "tags": "01010000111111011111110110011001001011101000011110000010000101001101001012122112212112211222111221112121111122121111221112221212122122122212122211111111111111111111", "positions_angstrom": [[3.743, 9.258, 7.186], [8.406, 2.99, 9.883], [0.996, 9.025, 6.344], [2.12, 2.635, 15.076], [5.669, 6.847, 7.352], [3.729, 0.395, 7.399], [1.188, 6.043, 6.025], [9.689, 3.949, 5.793], [9.899, 9.24, 12.118], [2.812, 8.17, 12.518], [4.807, 3.099, 18.489], [8.711, 1.53, 9.228], [2.485, 5.777, 11.333], [4.4, 4.359, 14.412], [6.398, 7.084, 8.777], [10.43, 8.16, 14.633], [4.056, 4.181, 16.124], [9.864, 7.95, 13.148], [0.481, 4.629, 9.817], [1.276, 10.209, 10.238], [7.728, 3.48, 12.361], [3.979, 1.506, 10.944], [3.985, 4.706, 6.146], [8.233, 5.824, 15.356], [3.217, 2.724, 16.338], [5.349, 4.508, 5.22], [6.988, 3.467, 7.054], [3.033, 3.706, 9.981], [5.757, 3.423, 10.604], [10.188, 5.199, 8.459], [9.614, 4.097, 7.42], [0.53, 1.006, 12.446], [8.946, 6.193, 8.743], [3.477, 3.138, 6.384], [5.786, 5.168, 14.284], [4.702, 2.614, 8.466], [7.318, 3.8, 10.856], [8.253, 10.084, 16.526], [4.384, 2.771, 10.041], [4.295, 1.884, 7.082], [1.822, 4.411, 10.76], [2.595, 9.152, 6.036], [4.532, 5.652, 7.396], [8.241, 4.316, 5.088], [0.747, 9.041, 7.955], [4.452, 2.86, 13.78], [1.816, 7.175, 11.697], [8.045, 8.03, 10.408], [0.418, 6.846, 12.502], [8.18, 1.117, 6.05], [0.695, 7.567, 5.677], [9.844, 1.242, 8.059], [0.072, 10.287, 5.856], [0.232, 5.026, 5.207], [1.381, 7.731, 10.244], [2.716, 5.594, 5.621], [6.854, 4.629, 5.902], [5.634, 1.477, 6.269], [7.288, 1.22, 8.46], [9.17, 0.531, 10.459], [9.772, 1.103, 6.408], [0.029, 0.021, 11.283], [5.046, 8.304, 6.849], [3.22, 8.6, 8.579], [7.403, 5.401, 10.607], [7.708, 6.686, 9.661], [6.85, 6.189, 6.412], [1.708, 8.935, 9.247], [0.929, 5.877, 7.636], [10.278, 2.436, 5.609], [4.002, 8.734, 13.534], [7.044, 1.832, 6.964], [5.677, 6.74, 16.991], [3.054, 3.06, 21.899], [5.39, 1.016, 18.25], [1.806, 6.551, 23.486], [5.909, 4.806, 23.91], [9.2, 6.928, 18.063], [2.759, 10.089, 19.756], [0.659, 4.802, 23.912], [1.806, 3.054, 23.486], [9.498, 1.281, 20.214], [8.304, 3.053, 21.9], [1.804, 1.455, 19.9], [4.299, 1.126, 20.114], [9.718, 8.302, 22.382], [7.056, 3.054, 23.486], [4.036, 9.905, 18.142], [3.043, 3.048, 19.703], [0.662, 8.302, 23.906], [4.468, 8.306, 22.381], [5.583, 10.055, 22.096], [4.302, 4.934, 20.206], [5.37, 5.106, 18.402], [9.303, 0.492, 15.697], [0.661, 1.304, 23.909], [8.303, 6.557, 21.899], [7.072, 1.551, 19.318], [0.715, 5.551, 15.436], [5.141, 8.161, 18.483], [3.102, 4.807, 23.858], [8.219, 6.39, 19.718], [0.332, 6.55, 22.096], [1.774, 4.628, 19.707], [4.079, 8.286, 20.228], [9.471, 3.014, 18.054], [8.092, 10.296, 19.846], [9.162, 8.376, 20.2], [0.334, 3.054, 22.096], [3.052, 10.053, 21.898], [8.273, 7.631, 13.243], [9.719, 4.802, 22.383], [1.001, 7.508, 17.117], [9.373, 4.85, 20.316], [0.118, 8.469, 18.599], [6.733, 0.253, 16.634], [8.353, 1.307, 23.857], [1.805, 10.052, 23.483], [1.097, 4.111, 14.116], [1.294, 10.037, 18.301], [6.27, 6.815, 19.494], [9.719, 1.304, 22.382], [5.91, 1.304, 23.911], [7.054, 6.555, 23.485], [8.44, 3.112, 19.622], [3.103, 8.304, 23.856], [2.599, 6.37, 19.928], [3.102, 1.306, 23.851], [6.432, 9.593, 19.028], [8.35, 4.805, 23.854], [4.468, 4.805, 22.382], [2.297, 2.739, 17.67], [8.354, 8.305, 23.858], [8.302, 10.056, 21.9], [9.739, 6.89, 16.033], [5.582, 3.054, 22.097], [3.053, 6.554, 21.899], [5.911, 8.307, 23.909], [1.499, 8.101, 19.974], [0.33, 10.053, 22.096], [7.219, 4.607, 18.901], [4.47, 1.304, 22.38], [7.056, 10.054, 23.487], [5.582, 6.556, 22.095], [7.778, 4.22, 14.183], [5.54, 8.387, 13.077], [8.932, 1.516, 14.034], [6.51, 7.228, 14.958], [9.785, 3.41, 14.171], [3.569, 6.523, 18.18], [7.358, 2.519, 14.954], [8.095, 8.531, 16.065], [9.069, 10.023, 18.035], [3.893, 10.369, 13.63], [2.681, 6.558, 16.029], [7.437, 0.366, 13.343], [4.342, 1.549, 16.396], [1.532, 3.578, 12.16], [5.77, 1.138, 14.611], [7.324, 9.166, 11.987], [0.411, 1.522, 18.14], [2.76, 1.528, 12.652], [3.036, 5.197, 14.114], [3.917, 7.999, 14.99]]}, "structure_after_r2SCAN": {"cell_angstrom": [10.5, 10.5, 29.0], "elements": "Si O Si O Si O Si Si O O O Si O Si O O O Si O O O O Si O Si O O O O Si O O O O O O Si Si Si Si Si O O O O O Si O O O O O O O O O Si O O O Si Si O O O Si O Si O O Si Si O O Hf Hf O O Hf O Hf O O O O Hf Hf O Hf O Hf O O Hf O O O O O Hf O Hf O O O O Hf O O O O Hf O O Hf O O Hf Hf O O Hf O Hf Hf O Hf O O O Hf O O O Hf O O O O O O Hf Hf O Sc O Sc Tb O O O O O O Tb O O O Tb Tb Tb Tb O O", "tags": "01010000111111011111110110011001001011101000011110000010000101001101001012122112212112211222111221112121111122121111221112221212122122122212122211111111111111111111", "positions_angstrom": [[3.743, 9.258, 7.186], [8.406, 3.029, 9.829], [0.996, 9.025, 6.344], [2.05, 2.676, 14.912], [5.669, 6.847, 7.352], [3.729, 0.395, 7.399], [1.188, 6.043, 6.025], [9.689, 3.949, 5.793], [9.933, 9.24, 12.047], [2.79, 8.211, 12.426], [4.63, 3.122, 18.359], [8.707, 1.554, 9.211], [2.505, 5.811, 11.262], [4.335, 4.412, 14.299], [6.398, 7.084, 8.777], [10.429, 8.197, 14.559], [3.979, 4.219, 16.006], [9.868, 7.963, 13.076], [0.468, 4.635, 9.805], [1.288, 10.247, 10.229], [7.722, 3.418, 12.304], [3.972, 1.57, 10.925], [3.985, 4.706, 6.146], [8.16, 5.864, 15.245], [3.126, 2.764, 16.192], [5.349, 4.508, 5.22], [6.988, 3.467, 7.054], [3.041, 3.756, 9.915], [5.758, 3.494, 10.562], [10.188, 5.199, 8.459], [9.614, 4.097, 7.42], [0.452, 1.048, 12.423], [8.946, 6.193, 8.743], [3.477, 3.138, 6.384], [5.732, 5.198, 14.17], [4.702, 2.614, 8.466], [7.325, 3.829, 10.816], [8.169, 10.135, 16.386], [4.388, 2.825, 10.023], [4.295, 1.884, 7.082], [1.832, 4.447, 10.696], [2.595, 9.152, 6.036], [4.532, 5.652, 7.396], [8.241, 4.316, 5.088], [0.747, 9.041, 7.955], [4.398, 2.916, 13.677], [1.803, 7.187, 11.639], [8.098, 8.074, 10.328], [0.421, 6.83, 12.463], [8.18, 1.117, 6.05], [0.695, 7.567, 5.677], [9.844, 1.242, 8.059], [0.072, 10.287, 5.856], [0.232, 5.026, 5.207], [1.328, 7.752, 10.21], [2.716, 5.594, 5.621], [6.854, 4.629, 5.902], [5.634, 1.477, 6.269], [7.288, 1.22, 8.46], [9.15, 0.555, 10.446], [9.772, 1.103, 6.408], [0.014, 0.047, 11.247], [5.046, 8.304, 6.849], [3.22, 8.6, 8.579], [7.437, 5.442, 10.641], [7.72, 6.706, 9.65], [6.85, 6.189, 6.412], [1.709, 8.957, 9.239], [0.929, 5.877, 7.636], [10.278, 2.436, 5.609], [3.981, 8.785, 13.426], [7.044, 1.832, 6.964], [5.552, 6.776, 16.845], [2.83, 3.084, 21.731], [5.222, 1.043, 18.114], [1.582, 6.575, 23.317], [5.685, 4.83, 23.741], [9.034, 6.953, 17.923], [2.574, 10.122, 19.584], [0.435, 4.826, 23.744], [1.582, 3.078, 23.317], [9.312, 1.313, 20.048], [8.08, 3.077, 21.732], [1.612, 1.484, 19.67], [4.106, 1.151, 19.961], [9.493, 8.326, 22.213], [6.832, 3.078, 23.318], [3.862, 9.936, 17.978], [2.835, 3.081, 19.522], [0.437, 8.326, 23.738], [4.244, 8.33, 22.213], [5.359, 10.079, 21.928], [4.102, 4.966, 20.047], [5.199, 5.128, 18.249], [9.274, 0.584, 15.657], [0.437, 1.328, 23.74], [8.079, 6.581, 21.731], [6.898, 1.589, 19.161], [0.639, 5.6, 15.318], [4.978, 8.191, 18.33], [2.878, 4.831, 23.689], [8.028, 6.411, 19.556], [0.108, 6.574, 21.928], [1.59, 4.671, 19.52], [3.885, 8.312, 20.058], [9.288, 3.037, 17.859], [7.912, 10.337, 19.685], [8.961, 8.396, 20.058], [0.11, 3.078, 21.927], [2.828, 10.077, 21.73], [8.279, 7.647, 13.146], [9.494, 4.826, 22.214], [0.888, 7.476, 17.081], [9.187, 4.874, 20.15], [-0.052, 8.482, 18.497], [6.643, 0.282, 16.476], [8.129, 1.331, 23.689], [1.58, 10.076, 23.314], [1.026, 4.186, 13.995], [1.123, 10.024, 18.145], [6.083, 6.84, 19.351], [9.494, 1.328, 22.214], [5.686, 1.328, 23.743], [6.83, 6.579, 23.316], [8.286, 3.138, 19.439], [2.879, 8.328, 23.688], [2.418, 6.406, 19.749], [2.878, 1.33, 23.682], [6.249, 9.64, 18.872], [8.126, 4.829, 23.686], [4.244, 4.829, 22.214], [2.146, 2.778, 17.478], [8.129, 8.329, 23.689], [8.078, 10.08, 21.732], [9.66, 6.915, 15.929], [5.358, 3.078, 21.929], [2.829, 6.578, 21.731], [5.687, 8.331, 23.74], [1.299, 8.126, 19.885], [0.106, 10.077, 21.928], [7.046, 4.633, 18.735], [4.246, 1.328, 22.212], [6.832, 10.078, 23.318], [5.358, 6.58, 21.926], [7.732, 4.256, 14.096], [5.511, 8.43, 12.957], [8.914, 1.573, 13.929], [6.43, 7.265, 14.842], [9.741, 3.458, 14.077], [3.441, 6.554, 18.027], [7.328, 2.562, 14.879], [8.05, 8.592, 15.895], [8.917, 10.046, 17.912], [3.864, 10.407, 13.527], [2.594, 6.632, 15.896], [7.449, 0.388, 13.292], [4.241, 1.584, 16.253], [1.513, 3.609, 12.072], [5.737, 1.183, 14.483], [7.323, 9.2, 11.904], [0.228, 1.516, 17.832], [2.696, 1.569, 12.613], [2.978, 5.26, 14.003], [3.895, 8.057, 14.878]]}, "notes_on_the_results": {"known_limit": "Where our DFT code holds a lanthanide's 4f shell in the core, it uses pslibrary's PAW files with an added f projector. That projector was set by agreement with VASP, so a repeat in VASP isn't wholly independent. "}, "run_times": ["melt and quench of 2 cells with the learned potential PET-MAD, 64 runs (164 atoms): 1,965 to 4,419 s each on 4 vCPUs (AMD EPYC, Intel Xeon).", "r²SCAN relaxation in our DFT code, 128 runs (164 atoms): 109 to 863 s each on 16 vCPUs (AMD EPYC, Intel Xeon).", "HSE06 single point in our DFT code, 4 runs (164 atoms): 542 to 845 s each on 16 vCPUs (AMD EPYC, Intel Xeon)."]}